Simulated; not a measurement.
{"formula": "YSc2Rh9", "space_group": "R-3m", "property": "optical response and colour of a metal", "method": {"name": "r²SCAN", "program": "dft", "known_error": "In our tests on 21 metals, its reflectance near 633 nm missed the measured one by 4 percentage points in the median, but by 19 to 28 in copper, TiN and AuAl₂, and in an earlier test by 38 in VN."}, "notes": ["The spectrum is that of independent particles, without local fields or spin–orbit coupling. The free electrons' damping isn't calculated, but taken as 0.1 eV. The transitions between bands are smeared by 0.1 eV, and their lifetimes, which would smooth peaks and dips, are left out.", "A reflectance is a flat surface's at normal incidence, and the colour is that of its mirror reflection in daylight. They and ε are means over polarisations. The film is free-standing and has that mean ε, and the sunlight is AM1.5G. The sphere is far smaller than the wavelength, and a value for a range is a mean over photon energy.", "The lowest plasmon is taken as the first energy at which ε₁ rises through zero with an ε₂ under 2, or under 5 if that zero is sharp. The strongest peak of energy loss can lie far higher. Over 8 eV ε₁ often grazes zero, so the plasmon can be many eV wide, and another zero could have counted. Its energy hasn't been tested against measurement."], "values": {"unscreened_plasma_energy_of_free_electrons_eV": 4.0, "least_unscreened_plasma_energy_over_polarisations_eV": 3.49, "polarisation_of_plasmon_and_onset": "across c", "lowest_plasmon_eV": 9.93, "interband_onset_eV": null, "reflectance_percent": {"450 nm": 65, "550 nm": 65, "633 nm": 67, "650 nm": 68}, "permittivity_at_633_nm": {"ε1": -11, "ε2": 28}, "interband_ε2": {"0.5 eV": 92, "0.75 eV": 79, "1 eV": 67, "1.25 eV": 52, "1.5 eV": 42, "2 eV": 27, "3 eV": 17, "5 eV": 8.3}, "plasmonic_quality_−ε1/ε2_at_633_nm": 0.4, "colour_CIELAB": {"L*": 84, "a*": 2, "b*": 0, "C*": 2}, "sunlight_absorbed_by_an_opaque_piece_percent": 31, "daylight_through_a_10_nm_film_percent": 16, "width_of_hyperbolic_range_eV": 0.0, "absorption_of_a_small_sphere_in_water_um2_per_um3": {"400 to 700 nm": 11, "700 to 1350 nm": 3.0}, "mean_interband_ε2_from_800_to_2500_nm": 64}, "structure": {"cell": {"a": 5.151, "c": 25.651}, "sites": [["Y", "3a", 0, 0, 0], ["Sc", "6c", 0, 0, 0.1398], ["Rh", "3b", 0, 0, 0.5], ["Rh", "6c", 0, 0, 0.3333], ["Rh", "18h", 0.1656, 0.8344, 0.2489]], "relaxed_in": "r²SCAN", "starting_structure": "a calculated one from the Alexandria database"}, "ground_state": {"method": "r²SCAN", "program": "dft", "energy_above_hull_meV_per_atom": 67, "magnetic_order": "none"}, "notes_on_the_results": {"notes": ["The free electrons' plasma energy is 4.00 eV (4.2 across c and 3.5 along c). The plasmon is given for light polarised across c, where the crystal conducts best. With the transitions between bands, the lowest plasmon lies at 9.93 eV, where that polarisation's ε₁ rises through zero and ε₂, with the free electrons' part, is 0.90.", "For light polarised across c, the ε₂ of the transitions between bands is already over 1 at 0.3 eV, the lowest energy that is looked at, so no onset is given. A clear window, in which it stays under 1 just above the plasmon, is looked for only where the plasmon lies under 5 eV.", "At 633 nm, depending on the polarisation, it reflects 64% across c and 73% along c, a contrast of 9 points.", "The absorption of a small sphere of it in water has no strong, clear peak between 0.5 and 5 eV, but rises to 65 μm² per μm³ by 5 eV. The sphere's plasmon needs ε₁ near −3.5 and a small ε₂.", "From 0.80 eV to 0.99 eV, ε₁ is negative for one polarisation and positive for another. But to count as hyperbolic it has to be larger in size than ε₂ in both, and no such range is 0.05 eV wide. Within that stretch it comes nearest at 0.92 eV, where ε is −16 + 63i across c and 4.8 + 85i along c."]}, "run_times": {"this_property": ["r²SCAN single point with independent-particle optics (12 atoms, 338 k-points, 169-point k-mesh for the optics, 214 bands, k·p interpolation between the k-points): 1.7 min on 4 vCPUs (Intel Xeon)."]}}